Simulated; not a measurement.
{"formula": "Cs2CuScCl6", "space_group": "Fm-3m", "property": "relaxed structure and formation energy", "method": {"name": "r²SCAN+rVV10", "program": "dft"}, "notes": ["A learned potential took the relaxation's first steps, and DFT finished it. No distortion of lower symmetry was looked for, except any that an order of spins or orbitals brings, so the crystal may be unstable against one.", "The hull is built from a list of measured and predicted phases of these elements, in the same method. Most of those were relaxed by a learned potential and then loosely by DFT, which in a few left the potential's cell as it was.", "In our tests the cohesive energies of 22 transition metals missed by 0.4 eV per atom on average, and a compound carries its elements' errors in proportion.", "The formation energy is relative to bcc Cs, fcc Cu, hcp Sc (ferromagnetic in r²SCAN+rVV10, unlike the real metal; the moments lower that metal by about 40 meV per Sc atom) and Cl₂ molecules.", "Our list of phases has no other structure of this formula, so none was compared.", "The relaxed crystal is itself among the listed phases, one from the Materials Project.", "r²SCAN binds monovalent Cu in halides too weakly against divalent Cu and the metal, by 0.3 to 0.5 eV for each Cu atom in our tests against measurement. So it makes the real CuCl, CuBr and CuI unstable, and halides with less Cu too stable.", "r²SCAN+rVV10 puts Cu's and Ag's filled d levels too high, so such a compound's gap is typically 1 to 2 eV too narrow, and can close."], "structure": {"cell": {"a": 10.089}, "sites": [["Cs", "8c", 0.25, 0.25, 0.25], ["Cu", "4a", 0, 0, 0], ["Sc", "4b", 0.5, 0.5, 0.5], ["Cl", "24e", 0.252, 0, 0]], "relaxed_in": "r²SCAN+rVV10", "before_relaxation": {"source": "a calculated one from the Open Quantum Materials Database", "space_group": "Fm-3m", "cell": {"a": 10.211}, "sites": [["Cs", "8c", 0.25, 0.25, 0.25], ["Cu", "4a", 0, 0, 0], ["Sc", "4b", 0.5, 0.5, 0.5], ["Cl", "24e", 0.2532, 0, 0]]}}, "values": {"formation_energy_eV_per_atom": -2.132, "energy_above_hull_meV_per_atom": 23, "cohesive_energy_eV_per_atom": 3.91, "band_gap_eV": 2.08, "gap_is_direct": false, "least_direct_gap_eV": 2.12, "density_g_per_cm3": 3.8, "volume_Å3_per_atom": 25.67, "magnetic_order": "none", "dimensions_of_bonding": 3, "is_polar": false, "nearest_neighbours_Å": {"Sc–Cl": 2.5, "Cu–Cl": 2.54, "Cs–Cl": 3.57}, "neighbours": {"Cs": "12 Cl at 3.57 Å [CsCl₁₂ cuboctahedron]", "Cu": "6 Cl at 2.54 Å [CuCl₆ octahedron]", "Sc": "6 Cl at 2.50 Å [ScCl₆ octahedron]", "Cl": "1 Sc at 2.50 Å, 1 Cu at 2.54 Å (Sc–Cl–Cu 180°) and 4 Cs at 3.57 Å"}, "lowest_mixture_of_other_formulas": [{"formula": "Cs3Sc2Cl9", "space_group": "R-3c", "share_of_atoms": 0.7, "formation_energy_eV_per_atom": -2.547, "structure_is_from": "the Materials Project"}, {"formula": "CsCu2Cl3", "space_group": "P-1", "share_of_atoms": 0.3, "formation_energy_eV_per_atom": -1.24, "structure_is_by_analogy": true}], "energy_above_that_mixture_meV_per_atom": 23}, "notes_on_the_results": {"notes": ["Through its 6 Cl, Cu shares corners with 6 Sc. Through its 6 Cl, Sc shares corners with 6 Cu. That count leaves out Cs.", "The CsCu₂Cl₃ in the mixture lies 31 meV per atom below a measured form, which is in space group Cmcm (COD 7246301).", "No moments survive from a start with parallel spins.", "The band gap is indirect, from L to Γ. The least direct gap lies at L."], "on_the_method": {"known_error": "On compounds with a large volume per atom in our tests, it missed measured formation enthalpies by 0.06 eV per atom and volumes by 1.7% on average. Its competing phases and elements may have used any of our builds. Put on one zero, their energies agreed within 0.13 meV per atom in nine of ten, but about one magnetic run in fifty ended in another state."}}, "run_times": {"relaxation_and_ground_state": ["The learned potential PET-MAD, first guess at the structure, which DFT may not use (10 atoms): 10 s on 4 vCPUs (AMD EPYC).", "r²SCAN+rVV10 single point, 2 runs (10 atoms): 11 s (6×6×6 k-mesh) and 14 s (4×4×4 k-mesh, spin-polarised) on 4 vCPUs (Intel Xeon).", "r²SCAN+rVV10 relaxation (10 atoms, 4×4×4 k-mesh, 5 steps): 12 s on 4 vCPUs (Intel Xeon).", "r²SCAN+rVV10 single point with band energies, 2 runs (10 atoms, 4×4×4 k-mesh): 10 s (bands at 20 k-points) and 10 s (bands at 5 k-points) on 4 vCPUs (Intel Xeon).", "Together these used 4.5 vCPU-minutes."]}}